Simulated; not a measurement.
{"formula": "NbRh5Ga4", "space_group": "P4/mmm", "property": "optical response and colour of a metal", "method": {"name": "r²SCAN", "program": "dft", "known_error": "In our tests on 21 metals, its reflectance near 633 nm missed the measured one by 4 percentage points in the median, but by 19 to 28 in copper, TiN and AuAl₂, and in an earlier test by 38 in VN."}, "notes": ["The spectrum is that of independent particles, without local fields or spin–orbit coupling. The free electrons' damping isn't calculated, but taken as 0.1 eV. The transitions between bands are smeared by 0.1 eV, and their lifetimes, which would smooth peaks and dips, are left out.", "A reflectance is a flat surface's at normal incidence, and the colour is that of its mirror reflection in daylight. They and ε are means over polarisations. The film is free-standing and has that mean ε, and the sunlight is AM1.5G. The sphere is far smaller than the wavelength, and a value for a range is a mean over photon energy.", "The lowest plasmon is taken as the first energy at which ε₁ rises through zero with an ε₂ under 2, or under 5 if that zero is sharp. The strongest peak of energy loss can lie far higher. Over 8 eV ε₁ often grazes zero, so the plasmon can be many eV wide, and another zero could have counted. Its energy hasn't been tested against measurement."], "structure": {"cell": {"a": 2.942, "c": 16.095}, "sites": [["Nb", "1a", 0, 0, 0], ["Rh", "1d", 0.5, 0.5, 0.5], ["Rh", "2h", 0.5, 0.5, 0.1188], ["Rh", "2h", 0.5, 0.5, 0.311], ["Ga", "2g", 0, 0, 0.2112], ["Ga", "2g", 0, 0, 0.4042]], "relaxed_in": "r²SCAN", "starting_structure": "a calculated one from the Open Quantum Materials Database"}, "values": {"unscreened_plasma_energy_of_free_electrons_eV": 4.53, "least_unscreened_plasma_energy_over_polarisations_eV": 4.08, "polarisation_of_plasmon_and_onset": "across c", "lowest_plasmon_eV": 20.36, "interband_onset_eV": null, "reflectance_percent": {"450 nm": 48, "550 nm": 51, "633 nm": 52, "650 nm": 52}, "permittivity_at_633_nm": {"ε1": 2.7, "ε2": 19}, "interband_ε2": {"0.5 eV": 37, "0.75 eV": 25, "1 eV": 27, "1.25 eV": 30, "1.5 eV": 28, "2 eV": 19, "3 eV": 17, "5 eV": 7.5}, "colour_CIELAB": {"L*": 76, "a*": 0, "b*": 2, "C*": 2}, "sunlight_absorbed_by_an_opaque_piece_percent": 44, "daylight_through_a_10_nm_film_percent": 24, "width_of_hyperbolic_range_eV": 0.0, "absorption_of_a_small_sphere_in_water_um2_per_um3": {"400 to 700 nm": 14, "700 to 1350 nm": 4.9}, "mean_interband_ε2_from_800_to_2500_nm": 28}, "ground_state": {"method": "r²SCAN", "program": "dft", "energy_above_hull_meV_per_atom": 9, "magnetic_order": "none"}, "notes_on_the_results": {"notes": ["The free electrons' plasma energy is 4.53 eV (4.7 across c and 4.1 along c). The plasmon is given for light polarised across c, where the crystal conducts best. That polarisation's ε₁ first rises through zero at 0.91 eV, but with an ε₂ of 24 that is too damped to count as a plasmon. The lowest zero that is sharp, or has little loss, is the plasmon at 20.36 eV.", "Up to 8 eV, the mean ε₂ of the transitions between bands has a local peak of 9.3 at 6.4 eV. For light polarised across c, the ε₂ of the transitions between bands is already over 1 at 0.3 eV, the lowest energy that is looked at, so no onset is given. A clear window, in which it stays under 1 just above the plasmon, is looked for only where the plasmon lies under 5 eV.", "At 633 nm, by axis, ε is 5.1 + 21i across c and −2.1 + 15i along c.", "The absorption of a small sphere of it in water has no strong, clear peak between 0.5 and 5 eV, but rises to 62 μm² per μm³ by 5 eV. The sphere's plasmon needs ε₁ near −3.5 and a small ε₂.", "From 3.01 eV to 4.35 eV, ε₁ is negative for one polarisation and positive for another, and that is the widest of several such stretches. But to count as hyperbolic it has to be larger in size than ε₂ in both, and no such range is 0.05 eV wide. Within that stretch it comes nearest at 4.09 eV, where ε is −1.2 + 12i across c and 1.1 + 11i along c."]}, "run_times": {"this_property": ["r²SCAN single point with independent-particle optics (10 atoms, 484 k-points, 242-point k-mesh for the optics, 151 bands, k·p interpolation between the k-points): 1.8 min on 4 vCPUs (AMD EPYC)."]}}